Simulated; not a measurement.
{"formula": "La2PtSi2", "space_group": "C2/m", "property": "plasma frequency and Fermi velocity", "method": {"name": "r²SCAN", "program": "The DFT code and BoltzTraP2 26.3.1", "known_error": "In our tests on 28 metals, its plasma frequencies missed the measured ones by 13% in the median and were mostly too high, most of all in the magnets Fe and FeSn, at 1.7 and 2.6 times the measured."}, "notes": ["BoltzTraP2 interpolated the bands from 1876 irreducible k-points. The sums over the Fermi surface are at 300 K, without spin–orbit coupling. The plasma frequency is Drude's, unscreened. All electrons are taken to have one mean free path λ, which isn't calculated. Correlations that make electrons heavier are left out."], "values": {"plasma_frequency_eV": 1.9, "rms_fermi_velocity_1e5_m_per_s": 2.76, "resistivity_times_mean_free_path_1e-16_ohm_m2": 41.4, "lowest_plasma_frequency_eV": 1.49, "highest_plasma_frequency_eV": 2.11, "resistivity_times_mean_free_path_along_best_axis_1e-16_ohm_m2": 34.6, "resistivity_times_mean_free_path_along_worst_axis_1e-16_ohm_m2": 61.1}, "structure": {"cell": {"a": 11.228, "b": 4.33, "c": 11.03, "beta": 117.74}, "sites": [["La", "4i", 0.108, 0, 0.4028], ["La", "4i", 0.287, 0, 0.8567], ["Pt", "4i", 0.4523, 0, 0.1898], ["Si", "4i", 0.0365, 0, 0.9138], ["Si", "4i", 0.3984, 0, 0.3881]], "relaxed_in": "r²SCAN", "starting_structure": "a calculated one from the Alexandria database"}, "ground_state": {"method": "r²SCAN", "program": "dft", "energy_above_hull_meV_per_atom": 16, "magnetic_order": "none"}, "notes_on_the_results": {"notes": ["The plasma frequency is 2.11 eV at 3° from c, 2.05 along b and 1.49 at 3° from the normal to the bc plane, with a root mean square of 1.90. On their own k-mesh, these sums have 0.43 states per eV and atom at the Fermi level.", "The resistivity times λ is 34.6 × 10⁻¹⁶ Ω m² at 4° from c, 36.8 along b and 61.1 at 4° from the normal to the bc plane, with a harmonic mean of 41.4."]}, "run_times": {"this_property": ["r²SCAN single point with band energies, 8 runs (10 atoms, 240 k-points): from 19 s (bands at 112 k-points) to 38 s (bands at 938 k-points) on 16 vCPUs (AMD EPYC), summing to 3.7 min.", "BoltzTraP2, band interpolation and Boltzmann transport, 4 runs (10 atoms, 6 bands): from 3 s (112 irreducible k-points) to 16 s (1,876 irreducible k-points) on 4 vCPUs (AMD EPYC), summing to 27 s.", "Together these used 62 vCPU-minutes."]}}